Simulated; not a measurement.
{"material": "amorphous SiO₂/largely crystalline HfO₂ with an oxide layer of 50% Gd and 50% La, at 10.9×10¹⁴ cations/cm²", "family": "thinner and thicker dipole layers between amorphous silica and largely crystalline hafnia", "design": {"dopant": "Gd", "codopant": "La", "share": 50, "cations": 12}, "added_cations_1e14_per_cm2": {"Gd": 5.44, "La": 5.44}, "method": "Learned potentials made this structure. NEP89 quenched the two films, and PET-MAD relaxed them, and then, with every mass set to 25 u, melted the middle of the stack at 5000 K, held it at 3200 K for 4.5 ps, cooled it to 1400 K in 9 ps and then to 100 K, and relaxed it. r²SCAN in VASP at 420 eV (PAW, Γ point, dipole correction) then relaxed it for up to 12 steps, towards 0.12 eV/Å. Atoms tagged 0 stayed where the potentials put them, and those tagged 2 moved as one body. A threshold shift is the vacuum step of a blank, which is the same stack with a layer of HfO₂, less this stack's. The learned potential is poor for open 4f shells, so it melted Y in place of Gd, and only the DFT relaxation tells the two apart. There Gd is trivalent, with its 4f electrons held in the core, so their levels are left out of the gap. Our DFT code has no PAW file of Eu, Gd or Yb with 4f in the core, so VASP calculated these cells. The undoped ones are our DFT code's. The blank's layer has as many cations as this one. What HSE06 adds to the blank is taken from a blank with eight. No cell was tested for whether bonds still join the silica to the hafnia.", "check_against_measurements": "At this dose the method failed its check. With La, Al and Y, mean shifts from the blank were 0.37 V off, where predicting no shift gives 0.29, though the three came out in the measured order. From the stack with no layer, which wasn't the check's zero, they were 0.20 V off. The measured values were interpolated or scaled from other doses, and the other elements and quantities are unchecked at this one. Measured with Gd alone, in other stacks: about −0.35 V from a cap of unknown dose, though +0.11 V without the gate's silicon overlayer (Caraveo-Frescas et al., Applied Physics Letters, 2012). Measured with La alone, in other stacks: −55 mV for each 10¹⁴/cm² (Suarez-Segovia et al., IEEE Electron Device Letters), and −0.35 V from a cap of unknown dose (Sato et al., VLSI Symposium 2008).", "limits": "There is no silicon channel, gate metal or fixed charge, and the layer was put at the interface by hand. The potentials have no explicit long-range electrostatics. PET-MAD's energies favour large dipoles more than r²SCAN's do, so it probably exaggerates differences between layers. The slab's free faces can set its gap. The melt's height is fixed by an assumed volume for each oxide, which the added thickness mostly repeats.", "note": "This is one small glass. Its step scatters from glass to glass by 0.6 to 1.2 V, depending on the layer, so only the mean of many is a prediction. A state's shares are of its weight inside VASP's PAW spheres, and another division would give other shares.", "zero_of_the_shifts": "The blank only adds HfO₂ to HfO₂, which should shift nothing, yet its vacuum step lies 0.41 ± 0.05 V from that of the stack with no layer, for an unknown cause. So the zero of these shifts is unsure by about that much, and those from the blank were mostly more negative than the measured ones.", "threshold_shift_of_all_cells_V": {"mean": -0.717, "standard_error": 0.077, "cells": 127, "mean_from_the_stack_with_no_layer": -0.307}, "r2SCAN": {"vacuum_step_hafnia_less_silica_eV": -0.574, "slab_gap_eV": 4.176, "highest_filled_state_shares": {"Si": 0.0, "O": 0.91, "Hf": 0.01, "Gd": 0.05, "La": 0.03}, "lowest_empty_state_shares": {"Si": 0.02, "O": 0.2, "Hf": 0.09, "Gd": 0.37, "La": 0.32}, "threshold_shift_V": -1.397, "largest_force_left_eV_per_angstrom": 0.633, "dopants": {"Gd": {"effective_coordination_number": 5.45, "oxygen_bond_angstrom": 2.276, "share_of_its_oxygens_on_Si": 0.58, "share_of_its_oxygens_on_Hf": 0.38}, "La": {"effective_coordination_number": 5.16, "oxygen_bond_angstrom": 2.41, "share_of_its_oxygens_on_Si": 0.33, "share_of_its_oxygens_on_Hf": 0.52}}, "Si_O_Si_bridges": 40, "oxygens_on_one_Si": 16, "O_O_bonds": 0}, "structure_from_the_learned_potentials": {"cell_angstrom": [10.5, 10.5, 31.0], "elements": "Si O Si O O Si Si O Si O O O O Si O Si O O O O Si O Si O O Si Si Si O O O O Si O O Si O O O Si O O O Si O Si O O O O O O O Si Si O O O O O O O Si Si Si O Si O O Si O O O Hf O O O Hf Hf O Hf O O O O O O O O O O Hf O O O Hf O O O Hf O O O O O Hf O O O Hf O Hf O Hf Hf O Hf O O O O O Hf Hf O Hf Hf O O O Hf O Hf Hf O O Hf O O O Hf O Hf Hf O O O O O Gd Gd La La O La Gd O O Gd La Gd O La O O O O O Gd O O La O O", "tags": "000011000110111111111010000111101010110101001101010011001110000000001100122111212212122122211111112122112221221221221211122211112212211221222111111111111111111111111111111111", "positions_angstrom": [[4.75, 7.036, 8.783], [2.42, 5.132, 6.037], [0.911, 1.338, 6.302], [9.968, 1.146, 5.533], [8.215, 0.364, 12.221], [7.403, 5.717, 9.46], [4.015, 5.354, 6.415], [6.361, 6.863, 8.993], [9.177, 10.267, 5.966], [10.158, 8.212, 9.816], [5.296, 1.077, 12.57], [8.077, 5.046, 8.136], [6.506, 5.81, 12.96], [4.332, 0.835, 11.312], [6.665, 4.641, 10.42], [8.892, 8.004, 10.746], [2.844, 4.459, 10.508], [7.833, 9.17, 10.299], [4.627, 0.915, 9.711], [2.091, 8.634, 9.84], [1.496, 4.628, 9.575], [4.184, 5.686, 8.024], [3.167, 8.384, 11.02], [8.884, 2.545, 8.248], [4.571, 6.675, 5.627], [6.017, 2.934, 6.39], [1.333, 4.062, 6.631], [8.304, 9.462, 13.183], [2.967, 7.728, 12.502], [0.423, 7.524, 15.564], [3.758, 9.822, 11.491], [9.097, 10.41, 7.606], [3.28, 3.608, 11.806], [2.568, 8.235, 5.646], [3.155, 1.959, 11.548], [8.727, 3.839, 7.275], [9.166, 8.337, 12.334], [7.084, 1.171, 9.86], [7.56, 3.459, 6.185], [0.51, 5.907, 15.264], [10.188, 4.301, 6.637], [8.856, 10.066, 14.55], [1.618, 2.688, 5.796], [0.97, 7.788, 8.999], [1.32, 6.222, 9.188], [8.145, 0.237, 10.6], [4.386, 8.223, 7.723], [6.79, 3.523, 15.722], [6.209, 0.022, 7.642], [9.605, 0.741, 10.05], [0.701, 8.116, 7.464], [10.209, 9.089, 5.446], [0.266, 4.036, 10.388], [6.506, 4.762, 16.809], [6.171, 10.5, 6.012], [0.667, 1.459, 7.902], [8.399, 6.496, 10.491], [4.823, 3.972, 12.146], [4.281, 7.409, 10.301], [5.818, 1.536, 5.55], [7.659, 10.104, 5.436], [1.819, 3.884, 8.152], [4.148, 8.184, 6.1], [5.887, 1.155, 8.752], [1.2, 8.951, 6.16], [4.926, 4.071, 5.997], [9.696, 1.158, 8.492], [5.078, 9.391, 5.511], [2.139, 5.685, 15.268], [6.351, 4.482, 12.009], [1.77, 10.483, 6.172], [5.759, 2.565, 7.961], [3.836, 5.923, 19.888], [4.21, 2.43, 25.14], [0.209, 9.433, 23.551], [6.602, 5.989, 20.015], [4.364, 8.133, 15.176], [5.361, 9.488, 21.466], [6.875, 7.679, 24.037], [4.118, 7.774, 21.626], [4.212, 5.928, 25.139], [3.066, 0.68, 25.562], [6.51, 0.66, 21.976], [5.508, 7.678, 25.509], [9.138, 5.848, 19.666], [0.211, 5.932, 23.551], [5.46, 9.432, 23.553], [4.907, 4.647, 17.1], [0.256, 4.179, 25.506], [7.985, 2.429, 23.748], [7.988, 5.93, 23.746], [2.782, 4.168, 20.038], [6.635, 7.715, 21.949], [1.504, 2.724, 15.868], [6.63, 4.106, 21.806], [5.193, 5.906, 21.459], [6.713, 2.243, 19.792], [0.97, 0.705, 21.786], [8.316, 4.18, 25.559], [10.465, 5.938, 21.382], [5.457, 2.431, 23.553], [3.068, 7.68, 25.561], [1.376, 7.656, 21.919], [9.345, 4.238, 21.636], [0.206, 2.428, 23.549], [9.461, 2.428, 25.136], [3.065, 4.18, 25.564], [1.268, 6.02, 19.801], [5.507, 4.179, 25.509], [9.464, 9.429, 25.14], [4.084, 0.53, 21.117], [9.46, 5.928, 25.136], [0.259, 0.681, 25.508], [7.821, 4.204, 20.133], [1.624, 4.18, 24.035], [2.738, 9.431, 23.749], [3.072, 4.075, 16.155], [5.46, 5.929, 23.552], [4.265, 0.479, 17.654], [9.807, 1.086, 17.6], [1.343, 2.621, 19.791], [8.318, 0.682, 25.564], [4.212, 9.43, 25.138], [6.874, 0.68, 24.038], [3.662, 8.775, 19.004], [0.067, 9.377, 21.388], [7.755, 7.658, 20.156], [7.317, 4.164, 18.105], [2.735, 2.431, 23.751], [2.738, 5.929, 23.749], [5.303, 2.29, 21.313], [5.508, 0.681, 25.51], [1.624, 0.679, 24.034], [2.673, 7.566, 20.23], [4.144, 4.084, 21.608], [7.986, 9.43, 23.755], [1.626, 7.68, 24.035], [1.082, 8.946, 19.68], [8.317, 7.677, 25.563], [0.258, 7.681, 25.507], [6.874, 4.18, 24.035], [8.358, 8.218, 18.32], [8.318, 0.867, 18.964], [0.126, 2.602, 21.391], [1.933, 10.295, 15.12], [9.039, 10.178, 20.39], [9.227, 2.581, 19.781], [9.063, 2.619, 14.606], [7.107, 6.061, 16.087], [2.3, 8.289, 14.632], [10.406, 0.909, 15.282], [6.951, 1.66, 14.226], [0.112, 3.316, 17.766], [10.219, 5.377, 13.956], [2.684, 0.5, 19.235], [5.462, 2.268, 17.724], [7.435, 3.494, 12.71], [4.096, 2.644, 19.523], [8.113, 4.867, 14.494], [10.268, 7.328, 17.966], [2.791, 1.567, 14.103], [4.214, 2.535, 15.519], [10.43, 3.242, 12.548], [9.351, 7.683, 21.435], [6.794, 8.982, 13.397], [1.41, 4.205, 21.808], [2.363, 3.722, 13.118], [6.954, 0.626, 17.49], [5.257, 7.589, 13.354], [2.348, 4.2, 17.97], [6.37, 9.177, 19.763], [5.494, 9.121, 17.508], [10.213, 5.299, 16.563], [0.764, 1.415, 13.336]]}, "structure_after_r2SCAN": {"cell_angstrom": [10.5, 10.5, 31.0], "elements": "Si O Si O O Si Si O Si O O O O Si O Si O O O O Si O Si O O Si Si Si O O O O Si O O Si O O O Si O O O Si O Si O O O O O O O Si Si O O O O O O O Si Si Si O Si O O Si O O O Hf O O O Hf Hf O Hf O O O O O O O O O O Hf O O O Hf O O O Hf O O O O O Hf O O O Hf O Hf O Hf Hf O Hf O O O O O Hf Hf O Hf Hf O O O Hf O Hf Hf O O Hf O O O Hf O Hf Hf O O O O O Gd Gd La La O La Gd O O Gd La Gd O La O O O O O Gd O O La O O", "tags": "000011000110111111111010000111101010110101001101010011001110000000001100122111212212122122211111112122112221221221221211122211112212211221222111111111111111111111111111111111", "positions_angstrom": [[4.75, 7.036, 8.783], [2.42, 5.132, 6.037], [0.911, 1.338, 6.302], [9.968, 1.146, 5.533], [8.001, 0.233, 12.151], [7.372, 5.691, 9.422], [4.015, 5.354, 6.415], [6.361, 6.863, 8.993], [9.177, 10.267, 5.966], [10.189, 8.169, 9.887], [4.964, 1.043, 12.545], [8.077, 5.046, 8.136], [6.487, 5.617, 12.614], [4.102, 0.815, 11.218], [6.592, 4.492, 10.178], [8.853, 7.946, 10.708], [2.658, 4.569, 10.575], [7.848, 9.119, 10.151], [4.618, 0.802, 9.682], [2.129, 8.607, 9.74], [1.395, 4.637, 9.536], [4.184, 5.686, 8.024], [3.128, 8.358, 10.99], [8.884, 2.545, 8.248], [4.571, 6.675, 5.627], [6.017, 2.934, 6.39], [1.333, 4.062, 6.631], [7.95, 9.3, 13.066], [2.877, 7.553, 12.379], [-0.189, 7.604, 15.011], [3.381, 9.881, 11.515], [9.097, 10.41, 7.606], [3.147, 3.586, 11.747], [2.568, 8.235, 5.646], [2.949, 1.995, 11.318], [8.727, 3.839, 7.275], [9.001, 8.289, 12.301], [7.078, 1.173, 9.839], [7.56, 3.459, 6.185], [-0.069, 6.006, 14.726], [10.188, 4.301, 6.637], [8.263, 9.919, 14.516], [1.618, 2.688, 5.796], [0.97, 7.788, 8.999], [1.226, 6.205, 9.13], [8.1, 0.169, 10.539], [4.386, 8.223, 7.723], [6.088, 3.556, 15.153], [6.209, 0.022, 7.642], [9.566, 0.745, 10.059], [0.701, 8.116, 7.464], [10.209, 9.089, 5.446], [0.127, 3.966, 10.222], [5.701, 4.84, 16.132], [6.171, 10.5, 6.012], [0.667, 1.459, 7.902], [8.379, 6.431, 10.458], [4.724, 3.849, 11.94], [4.307, 7.471, 10.281], [5.818, 1.536, 5.55], [7.659, 10.104, 5.436], [1.819, 3.884, 8.152], [4.148, 8.184, 6.1], [5.887, 1.155, 8.752], [1.2, 8.951, 6.16], [4.926, 4.071, 5.997], [9.696, 1.158, 8.492], [5.078, 9.391, 5.511], [1.542, 5.762, 14.856], [6.27, 4.27, 11.746], [1.77, 10.483, 6.172], [5.759, 2.565, 7.961], [2.934, 5.941, 19.256], [3.262, 2.451, 24.462], [-0.739, 9.455, 22.874], [5.689, 5.993, 19.364], [3.986, 7.999, 15.111], [4.451, 9.525, 20.823], [5.927, 7.701, 23.36], [3.222, 7.807, 20.958], [3.264, 5.95, 24.461], [2.118, 0.702, 24.884], [5.605, 0.688, 21.325], [4.56, 7.7, 24.832], [8.228, 5.926, 19.064], [-0.737, 5.953, 22.874], [4.512, 9.454, 22.876], [4.111, 4.811, 16.36], [-0.692, 4.201, 24.829], [7.037, 2.451, 23.071], [7.04, 5.951, 23.069], [1.949, 4.163, 19.37], [5.725, 7.697, 21.297], [0.961, 2.535, 15.402], [5.739, 4.154, 21.157], [4.283, 5.926, 20.803], [5.952, 2.327, 19.209], [0.139, 0.742, 21.153], [7.368, 4.201, 24.882], [9.584, 5.97, 20.706], [4.509, 2.452, 22.875], [2.12, 7.702, 24.883], [0.484, 7.67, 21.25], [8.47, 4.243, 20.95], [-0.742, 2.45, 22.871], [8.513, 2.45, 24.458], [2.117, 4.202, 24.887], [0.348, 6.09, 19.106], [4.559, 4.2, 24.831], [8.516, 9.45, 24.462], [3.228, 0.555, 20.428], [8.512, 5.95, 24.459], [-0.689, 0.702, 24.831], [6.958, 4.245, 19.501], [0.676, 4.201, 23.358], [1.79, 9.452, 23.072], [2.4, 3.981, 15.485], [4.512, 5.951, 22.874], [3.563, 0.506, 17.126], [9.285, 0.932, 17.168], [0.536, 2.623, 19.142], [7.37, 0.703, 24.886], [3.264, 9.452, 24.461], [5.926, 0.701, 23.36], [2.809, 8.764, 18.362], [-0.769, 9.43, 20.743], [6.873, 7.629, 19.561], [6.504, 4.348, 17.461], [1.787, 2.452, 23.073], [1.79, 5.95, 23.072], [4.449, 2.324, 20.675], [4.56, 0.703, 24.833], [0.676, 0.701, 23.357], [1.801, 7.584, 19.57], [3.257, 4.11, 20.972], [7.038, 9.452, 23.078], [0.678, 7.701, 23.358], [0.229, 9.0, 19.021], [7.369, 7.698, 24.886], [-0.69, 7.703, 24.83], [5.926, 4.201, 23.358], [7.437, 8.248, 17.712], [7.651, 0.947, 18.318], [-0.715, 2.628, 20.699], [1.57, 10.142, 14.899], [8.254, 10.367, 19.833], [8.444, 2.706, 19.002], [8.699, 2.579, 14.635], [6.259, 6.128, 15.308], [1.986, 8.123, 14.386], [10.062, 0.655, 14.966], [6.609, 1.487, 14.185], [-0.594, 3.309, 17.054], [9.857, 5.278, 13.391], [1.834, 0.511, 18.527], [4.691, 2.349, 17.203], [7.341, 3.242, 12.41], [3.288, 2.693, 18.919], [7.824, 4.699, 14.242], [9.433, 7.474, 17.378], [2.472, 1.31, 13.764], [3.655, 2.465, 15.166], [9.988, 3.048, 12.188], [8.491, 7.761, 20.751], [6.446, 8.756, 13.052], [0.508, 4.242, 21.127], [2.288, 3.672, 13.112], [6.336, 0.82, 16.762], [5.145, 7.164, 13.491], [1.6, 4.221, 17.306], [5.59, 9.231, 19.222], [4.782, 9.132, 17.009], [9.466, 5.402, 15.932], [0.394, 1.262, 12.964]]}, "run_times": ["melt and quench of 2 cells with the learned potential PET-MAD, 64 runs (174 atoms): 2,532 to 4,941 s each on 4 vCPUs (AMD EPYC, Intel Xeon).", "r²SCAN relaxation in VASP, 127 runs (174 atoms): 2,236 to 8,205 s each on 16 vCPUs (AMD EPYC, Intel Xeon).", "HSE06 single point in VASP, 4 runs (174 atoms): 1,864 to 2,504 s each on 16 vCPUs (AMD EPYC, Intel Xeon)."]}